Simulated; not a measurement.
{"formula": "Ba3Bi2O7", "space_group": "I4/mmm", "property": "band gap", "method": {"name": "HSE06, without phonons or spin–orbit coupling, but for the values that name the coupling", "program": "dft", "known_error": "In our tests HSE06 closed several narrow gaps, of up to 0.3 eV, and an optical one of 0.75 eV. A zero can also be false where the real crystal has a lower symmetry."}, "notes": ["The calculation keeps the crystal's symmetry, so it could miss a gap that needs orbitals or charges to order, or atoms to pair."], "caution": "The crystal's structure or ground state is in some doubt; see the notes after the results.", "structure": {"cell": {"a": 4.376, "c": 22.163}, "sites": [["Ba", "2a", 0, 0, 0], ["Ba", "4e", 0, 0, 0.186], ["Bi", "4e", 0, 0, 0.3998], ["O", "2b", 0, 0, 0.5], ["O", "4e", 0, 0, 0.3006], ["O", "8g", 0, 0.5, 0.0987]], "relaxed_in": "r²SCAN", "starting_structure": "a calculated one from the Alexandria database"}, "values": {"band_gap_eV": 0.0, "band_gap_with_spin_orbit_eV": 0.0}, "ground_state": {"method": "r²SCAN", "program": "dft", "energy_above_hull_meV_per_atom": 21, "band_gap_eV": 0.0, "band_gap_with_spin_orbit_eV": 0.0, "magnetic_order": "none"}, "notes_on_the_results": {"notes": ["When HSE06 is made self-consistent with spin–orbit coupling, there is still no gap.", "The remaining notes are on the crystal's structure and ground state.", "The crystal lies 21 meV per atom above another structure of this formula, one built by analogy with a form of Ba₃Sn₂O₇, in space group P2_1/m.", "By the formula's charges, its Bi has a partly filled s shell, so in the real crystal those ions may split into two valences and open a gap. In our tests BaBiO₃, SrBiO₃ and BiO₂ were metals with one Bi site, but had gaps in lower forms with two."]}, "run_times": {"this_property": ["HSE06 single point with band energies (12 atoms, 72 k-points, bands at 2 k-points): 41 s on 16 vCPUs (Intel Xeon).", "r²SCAN+SOC single point with band energies (12 atoms, 128 k-points, with a search for the band edges over many further k-points): 16 s on 16 vCPUs (AMD EPYC).", "HSE06+SOC single point with band energies (12 atoms, 72 k-points, bands at 2 k-points): 3.0 min on 32 vCPUs (AMD EPYC).", "Together these used 1.9 vCPU-hours."]}}